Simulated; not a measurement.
{"formula": "Mg6PdIn", "space_group": "P4/mmm", "property": "orbital make-up of the electronic states", "method": {"name": "r²SCAN, with Löwdin's projections of the states", "program": "our DFT code", "known_error": "In our tests on 61 crystals, our DFT code and VASP agreed within 0.05 eV on a centre and 1 point on a share nine times in ten, but another choice of orbitals often changes a share by 10 to 60% of itself, and typically moves a centre by 0.1 eV, or by 0.3 for an early metal's d and 0.7 for a metal's p."}, "notes": ["Our DFT code projects the states on free atoms' orbitals, made orthogonal by Löwdin's method, and our own script averages over energy, so counts and shares are approximate.", "A shell's centre is the mean energy of the middle 80% of its filled states, over all its element's atoms, and its marks are the means around their 10% and 90% points. Its count includes its share of the bonds, so a formally empty shell has one too.", "Energies are from the Fermi level, and states are counted down to −12 eV, or −17 for In 5s and In 5p. A shell may have gaps between its marks, so its centre is a mean and needn't be a level. Weight in a distant band can pull a mark far out, and the centre too.", "Densities of states are of both spins, and are converged to about 5%, except beside narrow peaks and in dips. Those at the Fermi level are averaged over about 0.1 eV, so beside a steep edge they take in its tail.", "These states are calculated without spin–orbit coupling, which would split In 5p."], "caution": "Some of these results are doubtful; see the notes after them.", "values": {"filled_shells": {"Pd 4d": {"electrons_per_atom": 9.7, "centre_eV": -3.15, "lower_mark_eV": -3.9, "upper_mark_eV": -2.2}, "In 5s": {"electrons_per_atom": 1.7, "centre_eV": -5.6, "lower_mark_eV": -7.8, "upper_mark_eV": -1.9}, "In 5p": {"electrons_per_atom": 3.6, "centre_eV": -2.53, "lower_mark_eV": -5.3, "upper_mark_eV": -0.5}}, "states_at_the_fermi_level_per_eV_per_atom": 0.3, "mean_states_per_eV_per_atom_in_ranges_from_the_fermi_level": {"−1.5 to 0 eV": 0.35, "−0.3 to 0 eV": 0.34, "0 to 0.3 eV": 0.31, "0 to 1.5 eV": 0.37}, "shares_at_the_fermi_level_percent": {"In 5p": 25, "Pd 4d": 4, "In 5s": 2, "the rest": 69}, "states_at_the_fermi_level_per_eV_per_atom_of_its_element": {"Pd 4d": 0.093, "In 5s": 0.056, "In 5p": 0.6}}, "structure": {"cell": {"a": 4.34, "c": 8.518}, "sites": [["Mg", "1a", 0, 0, 0], ["Mg", "1b", 0, 0, 0.5], ["Mg", "4i", 0, 0.5, 0.2312], ["Pd", "1c", 0.5, 0.5, 0], ["In", "1d", 0.5, 0.5, 0.5]], "relaxed_in": "r²SCAN", "starting_structure": "a calculated one from the Alexandria database"}, "ground_state": {"method": "r²SCAN", "program": "our DFT code", "energy_above_hull_meV_per_atom": 45, "magnetic_order": "none"}, "notes_on_the_results": {"notes": ["Within 1.5 eV of the Fermi level the density of states, per eV and atom and averaged over about 0.1 eV, is highest (0.42) at +1.30 eV. Within 1.5 eV of the Fermi level it is lowest (0.30) at +0.05 eV.", "The rest of the states lies in shells that aren't named, such as most elements' outer s, or in no orbital, as between the atoms. At the Fermi level it is so large that the named shells are a poor description. Most metals' empty p shells aren't projected on, so their neighbours' counts and shares take in part of that weight."]}, "run_times": {"this_property": ["Our DFT code, r²SCAN single point with density of states (8 atoms, 256 k-points, 1,800-point k-mesh for the density of states): 10 s on 16 vCPUs (AMD EPYC)."]}}